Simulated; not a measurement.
{"formula": "Fe2ScCl8", "space_group": "Cm", "property": "band gap", "method": {"name": "HSE06, without phonons or spin–orbit coupling", "program": "dft", "known_error": "In our tests on 44 magnetic insulators of 3d metals, HSE06 missed the measured gap, mostly an edge of absorption, by 0.7 eV on average, and was usually too wide."}, "notes": ["HSE06's band edges were sought on its k-mesh, at points where the ground state's bands lie at or near their edges, and where its own levels pointed to a narrower gap. So a place that symmetry doesn't fix is usually taken from those bands, and is only rough.", "Coordinates of k are in the reciprocal axes of the conventional cell.", "The remaining notes are on the crystal's structure and ground state.", "r²SCAN+U+rVV10 can choose the wrong magnetic order, or give one to a crystal that really has none.", "With a U, an order of the d orbitals can distort a crystal far more than it really does."], "caution": "The crystal's structure or ground state is in some doubt; see the notes after the results.", "structure": {"cell": {"a": 12.994, "b": 7.291, "c": 6.025, "beta": 91.96}, "sites": [["Fe", "2a", 0, 0, 0], ["Fe", "2a", 0.351, 0, 0.2285], ["Sc", "2a", 0.1708, 0, 0.6328], ["Cl", "2a", 0.0162, 0, 0.3877], ["Cl", "2a", 0.3456, 0, 0.8568], ["Cl", "2a", 0.5093, 0, 0.3389], ["Cl", "2a", 0.8386, 0, 0.8877], ["Cl", "4b", 0.1036, 0.2403, 0.8605], ["Cl", "4b", 0.2617, 0.2308, 0.3793]], "relaxed_in": "r²SCAN+U+rVV10 (U = 2.5 eV on Fe)", "starting_structure": "a calculated one from the Alexandria database"}, "values": {"band_gap_eV": 1.58, "gap_type": "direct", "valence_top_at": "near k = (0.07, 0.42, −0.49)", "conduction_bottom_at": "near k = (0.07, 0.42, −0.49)", "least_direct_gap_eV": 1.58, "sizes_of_the_largest_moments_within_atomic_spheres_μB": {"Fe": 3.89, "Cl": 0.21}}, "ground_state": {"method": "r²SCAN+U+rVV10", "program": "dft", "energy_above_hull_meV_per_atom": 107, "band_gap_eV": 1.09, "magnetic_order": "ferromagnetic", "kind_of_order_is_decided_in_this_method": false}, "notes_on_the_results": {"notes": ["Both edges belong to the minority spin.", "The remaining notes are on the crystal's structure and ground state.", "The crystal's relaxation moved far from the starting structure.", "The crystal's relaxation began in space group C2/m with 11 atoms in the primitive cell, and didn't keep that symmetry.", "The magnetic order is undecided, since the lowest states are too close to rank with confidence."]}, "run_times": {"this_property": ["HSE06 single point with band energies, 2 runs (11 atoms, 30 k-points, bands at 8 k-points, spin-polarised): 34 to 84 s each on 16 vCPUs (AMD EPYC).", "PBEsol+U single point, 2 runs (11 atoms, 9 k-points, spin-polarised): 5 to 6 s each on 4 vCPUs (AMD EPYC).", "PBEsol+U search for the lowest filling of the orbitals (11 atoms, 9 k-points, spin-polarised, light settings): 38 s on 4 vCPUs (Intel Xeon).", "Together these used 35 vCPU-minutes."]}}